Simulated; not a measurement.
{"formula": "Mn3GaN", "space_group": "Pm-3m", "property": "surface energy and work function", "of": {"face": "(1 1 0)", "terminations": ["2 Mn, with MnGaN at 1.41 Å beneath it as cut", "MnGaN, with 2 Mn at 1.41 Å beneath it as cut"]}, "method": {"name": "r²SCAN on a slab", "program": "dft", "known_error": "In our r²SCAN tests on four faces of Fe and Ni, work functions were 0.25 to 1.0 eV too low, and Fe's mean surface energy matched measurement; other magnets' are untested."}, "notes": ["The slab was started in the crystal's magnetic order, and no other was tried at the face.", "The surface stress is rough: in our test on one face of a metal, it went from 0.8 to 1.9 N/m with the mesh and the thickness.", "The moments are sizes, for each element's outermost atoms, however deep those lie. Each is within a sphere whose radius is about 0.4 of its atom's shortest bond, so a change in that bond at the face changes the value by that alone.", "The cut breaks 26.7 Mn–Ga (2.82 Å), 26.7 Mn–Mn (2.82 Å) and 8.9 Mn–N (1.99 Å) bonds per nm², for the two new faces together.", "The slab's two sides differ, so its energy and stress are their means, and any pair of numbers is in the order of the terminations.", "The slab is bare and stoichiometric. A learned potential (PET-OMat) chose its cut and starting positions, from which r²SCAN relaxed it, with its middle held. A reconstruction may have been missed, and no other thickness was tried.", "The remaining notes are on the crystal's structure and ground state.", "r²SCAN can give a metal moments that are too large, or that the real one lacks, and can choose the wrong order.", "r²SCAN's large moments on Mn made several metals' volumes over 5% too large in our tests."], "caution": "The crystal's structure or ground state is in some doubt; see the notes after the results.", "structure": {"cell": {"a": 3.985}, "sites": [["Mn", "3c", 0, 0.5, 0.5], ["Ga", "1a", 0, 0, 0], ["N", "1b", 0.5, 0.5, 0.5]], "relaxed_in": "r²SCAN", "starting_structure": "a measured one from the Crystallography Open Database", "slab": {"atoms": 20, "thickness_A": 11.3, "surface_cell": {"a": 3.99, "b": 5.63, "gamma": 90.0}}}, "values": {"mean_surface_energy_J_per_m2": 1.53, "work_function_eV": [3.63, 4.23], "mean_tensile_surface_stress_averaged_over_directions_N_per_m": 1.3, "outer_atoms_move_out_from_slab_middle_A": [{"Mn": -0.07}, {"Mn": 0.04, "N": -0.07, "Ga": -0.12}], "moment_within_spheres_of_topmost_atoms_μB": [{"Mn": 3.47}, {"Mn": 3.37}], "their_moment_within_spheres_in_the_crystal_μB": [{"Mn": 3.14}, {"Mn": 3.14}]}, "ground_state": {"method": "r²SCAN", "program": "dft", "energy_above_hull_meV_per_atom": 0, "magnetic_order": "ferrimagnetic"}, "notes_on_the_results": {"notes": ["Another cut of this face gives 1.46 J/m².", "The remaining notes are on the crystal's structure and ground state.", "Its volume ends 7% larger than in the measured structure from which it began, which is beyond the usual error.", "A non-collinear magnetic order, of which none was calculated, is likely to be lower."]}, "run_times": {"this_property": ["The learned potential PET-OMat, first guess at the structure, which DFT may not use (5 atoms): 9 s on 4 vCPUs (AMD EPYC).", "The learned potential PET-OMat, screening and relaxations of candidate slabs, 3 runs (at most 96 atoms): from 43 s (1 face) to 98 s (7 faces) on 16 vCPUs, summing to 3.2 min.", "r²SCAN relaxation in a fixed cell, 5 runs (spin-polarised, cell with vacuum): from 30 s (15 atoms, 100 k-points, 5 steps) to 3.2 min (50 atoms, 28 k-points, 6 steps) on 16 vCPUs (AMD EPYC), summing to 7.0 min.", "r²SCAN single point, 7 runs (spin-polarised): from 36 s (15 atoms, 196 k-points, cell with vacuum) to 3.4 min (50 atoms, 60 k-points, cell with vacuum) on 16 vCPUs (AMD EPYC), summing to 9.1 min.", "r²SCAN single point, 3 runs (5 atoms, spin-polarised): from 34 s (3,332 k-points) to 92 s (2,900 k-points) on 4 vCPUs (AMD EPYC), summing to 3.0 min.", "Together these used 5.3 vCPU-hours.", "These runs were for 5 cuts of its faces together."]}}